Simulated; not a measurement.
{"formula": "RbHgCl2F", "space_group": "P2_1/m", "property": "effective masses", "method": {"name": "r²SCAN+rVV10 without spin–orbit coupling or phonons, as the bare bands' conductivity masses, averaged over each edge's carriers at 300 K", "program": "The DFT code and BoltzTraP2 26.3.1", "known_error": "We have no test on bands as narrow as its holes', whose masses depend strongly on the functional, and whose real carriers often hop as small polarons, while in our tests the electrons' masses of 12 semiconductors were 8% off HSE06's."}, "notes": ["A carrier's mass is the harmonic mean over directions.", "The distance to the next band is the least at one k-point, among the states within 0.1 eV of the edge.", "Coordinates of k are in the reciprocal axes of the conventional cell.", "The remaining notes are on the crystal's structure and ground state.", "The gap of a halide in r²SCAN+rVV10 is typically 25 to 35% too narrow, by our tests."], "values": {"electron_mass_mₑ": 0.57, "electron_masses_by_direction_mₑ": {"along b": 0.5, "at 16° from [101]": 0.53, "at 9° from [10−1]": 0.73}, "electron_density_of_states_mass_mₑ": 0.56, "effective_density_of_conduction_states_at_300_K_per_cm3": 1.1e+19, "conduction_bottom_at": "Γ", "distance_to_the_next_conduction_band_eV": 0.83, "hole_mass_mₑ": 3.9, "hole_masses_by_direction_mₑ": {"along b": 2.0, "along c": 4.2, "normal to the bc plane": 40}, "hole_density_of_states_mass_mₑ": 7.3, "effective_density_of_valence_states_at_300_K_per_cm3": 5e+20, "valence_top_at": "zone-boundary point k = (0.5, 0, 0)", "distance_to_the_next_valence_band_eV": 0.0}, "structure": {"cell": {"a": 7.023, "b": 4.565, "c": 7.913, "beta": 103.01}, "sites": [["Rb", "2e", 0.1206, 0.25, 0.3232], ["Hg", "2e", 0.3923, 0.25, 0.7916], ["Cl", "2e", 0.6179, 0.25, 0.396], ["Cl", "2e", 0.7224, 0.25, 0.9572], ["F", "2e", 0.0887, 0.25, 0.6909]], "relaxed_in": "r²SCAN+rVV10", "starting_structure": "a calculated one from the Alexandria database"}, "ground_state": {"method": "r²SCAN+rVV10", "program": "dft", "energy_above_hull_meV_per_atom": 15, "magnetic_order": "none"}, "notes_on_the_results": {"notes": ["The valence band comes within 0.02 eV of its top at Γ too."]}, "run_times": {"this_property": ["r²SCAN+rVV10 single point with band energies, 6 runs (10 atoms, 36 k-points): from 5 s (bands at 59 k-points) to 14 s (bands at 320 k-points) on 16 vCPUs, summing to 55 s.", "r²SCAN+rVV10 single point with band energies (10 atoms, 36 k-points, bands at 1 k-point): 9 s on 4 vCPUs (Intel Xeon).", "BoltzTraP2, band interpolation and Boltzmann transport (10 atoms, 4 bands, 650 irreducible k-points): 25 s on 4 vCPUs (Intel Xeon).", "Together these used 17 vCPU-minutes."]}}